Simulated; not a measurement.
{"formula": "Zn2Ni3O8", "space_group": "C2/m", "property": "electric field gradients and quadrupole couplings", "method": {"name": "r²SCAN+U (U = 2.4 eV on Ni)", "program": "our DFT code", "known_error": "In our tests on 74 crystals, none a known magnet or with a U, 83 quadrupole couplings lay typically 10% from the measured ones, but small ones can be far off, and in four salts with nearly degenerate d orbitals Fe's Mössbauer splittings were mostly 1.6 to 3 times too large."}, "notes": ["The gradients are for atoms at rest. Vzz is the tensor's principal value of largest size. A coupling is the size of eQVzz/h, for the isotope's tabulated quadrupole moment Q (Stone, IAEA, INDC(NDS)-0833, 2021). A site's number counts its element's sites in the structure's order.", "The remaining notes are on the crystal's structure and ground state.", "In a compound of low-spin Fe, Co or Ni without moments, the gap in r²SCAN+U can be too wide as well as too narrow."], "caution": "Some of these results are doubtful; see the notes after them.", "structure": {"cell": {"a": 9.675, "b": 5.577, "c": 4.802, "beta": 103.52}, "sites": [["Zn", "4i", 0.2908, 0, 0.8847], ["Ni", "2a", 0, 0, 0], ["Ni", "4h", 0, 0.2516, 0.5], ["O", "4i", 0.1011, 0, 0.3791], ["O", "4i", 0.392, 0, 0.5816], ["O", "8j", 0.1132, 0.2262, 0.8712]], "relaxed_in": "r²SCAN+U (U = 2.4 eV on Ni)", "starting_structure": "a calculated one from the Alexandria database"}, "values": {"sites": {"Zn": {"Vzz_1e21_V_per_m2": -2.99, "asymmetry": 0.93, "Vzz_axis": "at 42° to its shortest bond (to O)", "isotope": "67Zn", "quadrupole_coupling_size_MHz": 8.83, "highest_NQR_line_MHz": 2.36}, "Ni1": {"Vzz_1e21_V_per_m2": -0.95, "asymmetry": 0.86, "isotope": "61Ni", "quadrupole_coupling_size_MHz": 3.72, "highest_NQR_line_MHz": 2.08}, "Ni2": {"Vzz_1e21_V_per_m2": -0.57, "asymmetry": 0.98, "isotope": "61Ni", "quadrupole_coupling_size_MHz": 2.24, "highest_NQR_line_MHz": 1.29}, "O1": {"Vzz_1e21_V_per_m2": -3.96, "asymmetry": 0.29, "isotope": "17O", "quadrupole_coupling_size_MHz": 2.45, "highest_NQR_line_MHz": 0.723}, "O2": {"Vzz_1e21_V_per_m2": -15.3, "asymmetry": 0.1, "isotope": "17O", "quadrupole_coupling_size_MHz": 9.45, "highest_NQR_line_MHz": 2.83}, "O3": {"Vzz_1e21_V_per_m2": -10.7, "asymmetry": 0.09, "isotope": "17O", "quadrupole_coupling_size_MHz": 6.62, "highest_NQR_line_MHz": 1.98}}}, "ground_state": {"method": "r²SCAN+U", "program": "our DFT code", "energy_above_hull_meV_per_atom": 81, "magnetic_order": "none"}, "notes_on_the_results": {"notes": ["The gradient at Ni1 and Ni2 is less sure than the known error says. In our repeats of gradients over 0.3 × 10²¹ V/m² that passed our other checks, our DFT code's and VASP's sizes differed by over a quarter at 17 of 48 sites of Ni and 12 of 44 of Ir, against 4% of all others.", "Where the asymmetry is near 1, Vzz's sign and axis say little.", "The remaining notes are on the crystal's structure and ground state.", "Learned potentials relaxed some other structures of this formula and put them higher, and DFT didn't calculate them, so one may still be lower."]}, "run_times": {"this_property": ["Our DFT code, r²SCAN+U single point with electric field gradients (13 atoms, 320 k-points): 45 s on 4 vCPUs (Intel Xeon)."]}}